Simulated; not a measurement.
{"formula": "Zr5FePb3", "space_group": "P6_3/mcm", "property": "electric field gradients and quadrupole couplings", "method": {"name": "r²SCAN", "program": "dft", "known_error": "In our tests on 74 crystals, none a known magnet or with a U, 83 quadrupole couplings lay typically 10% from the measured ones, but small ones can be far off, and in four salts with nearly degenerate d orbitals Fe's Mössbauer splittings were mostly 1.6 to 3 times too large."}, "notes": ["The gradients are for atoms at rest. Vzz is the tensor's principal value of largest size. A coupling is the size of eQVzz/h, for the isotope's tabulated quadrupole moment Q (Stone, IAEA, INDC(NDS)-0833, 2021). A site's number counts its element's sites in the structure's order.", "Spin–orbit coupling is left out, which can move the gradients at and beside Pb. In our tests it moved some heavy elements' by next to nothing, and Bi's in Bi₂Se₃ by over half.", "We haven't compared a gradient at Pb with measurement, so the known error doesn't cover it.", "The gradients are those of the magnetic state, whose order, uneven filling of the orbitals or slight distortion can give a site a gradient or an asymmetry that the structure's symmetry forbids. Where it makes a site's atoms differ, the largest is given. An NQR line leaves out the hyperfine field of that order, which would split it.", "The remaining notes are on the crystal's structure and ground state.", "r²SCAN puts the magnetic metals Cr, Fe and Co too low in energy beside many of their compounds, so one that has been made can seem unstable, most of all where that element is among its competing phases.", "r²SCAN can give a metal moments that are too large, or that the real one lacks, and can choose the wrong order."], "caution": "Some of these results are doubtful; see the notes after them.", "values": {"sites": {"Zr1": {"Vzz_1e21_V_per_m2": -1.78, "asymmetry": 0.0, "Vzz_axis": "along c (towards a neighbouring Zr)", "isotope": "91Zr", "quadrupole_coupling_size_MHz": 7.56, "highest_NQR_line_MHz": 2.27}, "Zr2": {"Vzz_1e21_V_per_m2": -2.32, "asymmetry": 0.13, "Vzz_axis": "at right angles to c", "isotope": "91Zr", "quadrupole_coupling_size_MHz": 9.87, "highest_NQR_line_MHz": 2.95}, "Fe": {"Vzz_1e21_V_per_m2": -2.82, "asymmetry": 0.0}, "Pb": {"Vzz_1e21_V_per_m2": -23.0, "asymmetry": 0.6}}}, "structure": {"cell": {"a": 8.783, "c": 5.917}, "sites": [["Zr", "4d", "1/3", "2/3", 0], ["Zr", "6g", 0.2528, 0, 0.25], ["Fe", "2b", 0, 0, 0], ["Pb", "6g", 0.6108, 0, 0.25]], "relaxed_in": "r²SCAN", "starting_structure": "a calculated one from the Open Quantum Materials Database"}, "ground_state": {"method": "r²SCAN", "program": "dft", "energy_above_hull_meV_per_atom": 9, "magnetic_order": "ferromagnetic"}, "notes_on_the_results": {"notes": ["At Fe and Pb, a coarser mesh of k-points may change the gradient by up to a quarter, or by 0.04 × 10²¹ V/m² where it is small."]}, "run_times": {"this_property": ["r²SCAN single point with electric field gradients, 2 runs (18 atoms, spin-polarised): 60 s (324 k-points) and 1.8 min (704 k-points) on 16 vCPUs (AMD EPYC)."]}}